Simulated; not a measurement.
{"formula": "NaIn2TiBr6", "space_group": "P-1", "property": "magnetic ground state among collinear orders", "method": {"name": "r²SCAN+U+rVV10 (U = 1.4 eV on Ti)", "program": "dft", "known_error": "On oxides and halides with a U in our tests, it told rightly whether a magnet has a net moment or is an antiferromagnet in 158 of 184, missed measured ordered moments by 0.3 μB on average, and gave an order to 10 of 11 that really have none. Its competing phases and elements may have used any of our builds. Put on one zero, their energies agreed within 0.13 meV per atom in nine of ten, but about one magnetic run in fifty ended in another state."}, "notes": ["The moments are spins alone, and a site's is that within a sphere whose radius is about 0.4 of its atom's shortest bond.", "In our tests on five chlorides and bromides, the gap in r²SCAN with a U was up to 1.5 eV too narrow.", "A U can give moments to a compound with one d electron that really has none, as it does the metal SrVO₃, and VO₂, whose ions really pair.", "With a U, an order of the d orbitals can distort a crystal far more than it really does."], "caution": "Some of these results are doubtful; see the notes after them.", "structure": {"cell": {"a": 7.372, "b": 7.431, "c": 7.481, "alpha": 91.58, "beta": 116.88, "gamma": 119.38}, "sites": [["Na", "1a", 0, 0, 0], ["In", "2i", 0.4796, 0.2514, 0.7197], ["Ti", "1g", 0, 0.5, 0.5], ["Br", "2i", 0.0194, 0.8061, 0.3289], ["Br", "2i", 0.0658, 0.7118, 0.8198], ["Br", "2i", 0.4775, 0.6911, 0.6892]], "relaxed_in": "r²SCAN+U+rVV10 (U = 1.4 eV on Ti)", "starting_structure": "a calculated one from the Alexandria database"}, "values": {"magnetic_order": "antiferromagnetic", "kind_of_order_is_decided_in_this_method": true, "net_moment_μB_per_formula_unit": 0.0, "site_moments_μB": {"Ti": [0.87, -0.87]}, "list_of_orders": [{"order": "the ground state's order (spins opposed in none of the Ti–Ti pairs at 7.37 Å, all at 7.43 Å and half at 7.48 Å)", "energy_meV_per_magnetic_atom": -0.5}, {"order": "spins opposed in all of the Ti–Ti pairs at 7.37 Å, none at 7.43 Å and all at 7.48 Å", "energy_meV_per_magnetic_atom": -0.5}, {"order": "spins opposed in none of the Ti–Ti pairs at 7.37 Å, all at 7.43 Å and all at 7.48 Å", "energy_meV_per_magnetic_atom": -0.4}, {"order": "spins opposed in all of the Ti–Ti pairs at 7.37 Å, all at 7.43 Å and half at 7.48 Å", "energy_meV_per_magnetic_atom": -0.3}, {"order": "parallel spins", "energy_meV_per_magnetic_atom": 0}]}, "ground_state": {"method": "r²SCAN+U+rVV10", "program": "dft", "energy_above_hull_meV_per_atom": 23}, "notes_on_the_results": {"notes": ["By their coarse meshes of k-points, the list's energies can be several meV off.", "The crystal's relaxation began in space group R3 with 10 atoms in the primitive cell, and didn't keep that symmetry.", "Spins are parallel out to 7.37 Å, and opposed in all of the Ti–Ti pairs at 7.43 Å and in half at 7.48 Å. The spins form alternating (010) layers, 6.1 Å apart. With its spins parallel, the net moment is 1.00 μB per formula unit, which counts the spin outside the spheres too. The spins lie 7.4 Å or more apart and hardly couple, so they would be paramagnetic at all but the lowest temperatures.", "This is the lowest state found from nine collinear starts. The list's distances and energies, per Ti, are from rougher runs with fewer k-points, on the structure relaxed from parallel spins. With the full k-points, and relaxed only where that promised a gain, this state lies 0.5 meV per Ti below parallel spins. Relaxing this order promised next to no gain, so its structure is the one to which the parallel start relaxed. The list leaves out further states, from −0.3 up.", "The electrons with a U may settle in several states, and this is the lowest that a search found in this cell. The orbitals with a U have less symmetry than the starting structure, and the atoms were free to follow."]}}